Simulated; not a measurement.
{"material": "amorphous Si₉₁Y₉ oxide", "family": "silicate, aluminate and oxynitride glasses", "design": {"Al": 0, "Mg": 0, "Sr": 0, "La": 0, "Y": 9, "Sc": 0, "Ta": 0, "Ti": 0, "nitrogen": 0}, "nominal_atomic_percent": {"Si": 30.8, "Y": 3.05, "O": 66.16}, "method": "A learned potential (a NEP fitted to r²SCAN) cooled 16 melts of about 399 atoms from 4128 K at 7 K/ps in LAMMPS. Anions were kept from pairing in the melts, and any percentage of N in the name is of the anions. The densities and neighbours are the potential's, at 300 K, over the 16 that stayed amorphous. The mean coordination counts the anions around a cation, which lie within 2.1 Å of Si and 3 Å of Y. The neighbours are counted in the same way. The rest are means over small cells, which the potential quenched faster. r²SCAN in the DFT code relaxed the atoms without spin, in a cell whose volume the potential had set, and HSE06 was run on the result. A gap lies between a cell's highest filled and lowest empty levels at Γ, so tail and defect states count. The formation energy is from the elements' crystals and O₂ and N₂ molecules, with no correction. The quench is many orders of magnitude faster than any real melt's, and the glass has no hydrogen or pores, so a deposited film may be denser or lighter. This composition may crystallise or unmix when it is really melted.", "check_against_measurements": {"summary": "This method's density was compared with 56 measurements on bulk silicate, aluminate and oxynitride glasses, of which 23 were new after the potential's last refit. It was 4% low on average and 11% low at worst, in the only glass with Ta, and a change between two glasses was off by 3.7% (root mean square). Only one glass had Ti, and every one with nitrogen also had Mg, Sr, Sc, Y or La. The number density is the same quantity over the known mean mass, so it has the same errors. No deposited film was compared, and nor was any gap, formation energy or coordination number.", "properties": {"density": {"bar": "met", "least_change_taken_as_resolved": "8%"}, "number density": {"bar": "met", "least_change_taken_as_resolved": "8%"}}}, "density_g_per_cm3": {"mean": 2.419, "standard_error": 0.011}, "atoms_per_nm3": {"mean": 66.409, "standard_error": 0.29}, "mean_coordination": {"mean": 4.164, "standard_error": 0.005}, "formation_energy_ev_per_atom": {"mean": -2.974, "standard_error": 0.008}, "r2scan_gap_ev": {"mean": 5.045, "standard_error": 0.078}, "hse06_gap_ev": {"mean": 6.129, "standard_error": 0.071}, "each_glass_density_g_per_cm3": [2.328, 2.45, 2.429, 2.432, 2.434, 2.312, 2.412, 2.412, 2.439, 2.4, 2.413, 2.419, 2.476, 2.439, 2.457, 2.453], "neighbours": {"Si": {"O": {"number": 4.003, "distance_angstrom": 1.625}}, "Y": {"O": {"number": 5.799, "distance_angstrom": 2.348}}}, "small_cells": {"asked": 6, "relaxed": 6, "with_hse06": 6, "whose_relaxation_ended_early": 0, "with_crystalline_order": 0}, "run_times": ["a learned potential's quench at 7 K/ps in LAMMPS, 4 melts to a run, 4 runs (399 atoms): 3,320 to 3,396 s each on 4 vCPUs (AMD EPYC).", "a learned potential's quench of 6 small cells in LAMMPS (80 atoms): 174 s on 4 vCPUs (AMD EPYC).", "r²SCAN relaxation, 6 runs (80 to 82 atoms): 32 to 59 s each on 16 vCPUs (AMD EPYC, Intel Xeon).", "r²SCAN single point, 6 runs (80 to 82 atoms): 6 to 17 s each on 16 vCPUs (AMD EPYC).", "HSE06 single point, 6 runs (80 to 82 atoms): 14 to 21 s each on 16 vCPUs (AMD EPYC, Intel Xeon)."]}